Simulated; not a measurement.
{"formula": "K3YF6", "space_group": "P2_1/c", "property": "effective masses", "method": {"name": "r²SCAN without spin–orbit coupling or phonons, as the bare bands' conductivity masses, averaged over each edge's carriers at 300 K", "program": "The DFT code and BoltzTraP2 26.3.1", "known_error": "We have no test on bands as narrow as its holes', whose masses depend strongly on the functional, and whose real carriers often hop as small polarons, while in our tests the electrons' masses of 12 semiconductors were 8% off HSE06's."}, "notes": ["A carrier's mass is the harmonic mean over directions.", "The distance to the next band is the least at one k-point, among the states within 0.1 eV of the edge.", "Values are capped at 50 mₑ. A heavier mass is only rough, and the interpolation's noise can make it far too light.", "Coordinates of k are in the reciprocal axes of the conventional cell.", "The remaining notes are on the crystal's structure and ground state.", "The gap of a halide in r²SCAN is typically 25 to 35% too narrow, by our tests."], "values": {"electron_mass_mₑ": 0.59, "electron_masses_by_direction_mₑ": {"normal to the ab plane": 0.58, "along a": 0.59, "along b": 0.6}, "electron_density_of_states_mass_mₑ": 0.58, "effective_density_of_conduction_states_at_300_K_per_cm3": 1.1e+19, "conduction_bottom_at": "Γ", "distance_to_the_next_conduction_band_eV": 1.58, "hole_mass_mₑ": 24, "hole_masses_by_direction_mₑ": {"normal to the ab plane": 14, "along b": 30, "along a": "over 50"}, "hole_density_of_states_mass_mₑ": 22, "effective_density_of_valence_states_at_300_K_per_cm3": 2.5e+21, "valence_top_at": "zone-boundary point k = (0.5, 0, 0)", "distance_to_the_next_valence_band_eV": 0.0}, "structure": {"cell": {"a": 6.291, "b": 6.57, "c": 10.805, "beta": 124.17}, "sites": [["K", "2a", 0, 0, 0], ["K", "4e", 0.2224, 0.0556, 0.7426], ["Y", "2d", 0.5, 0, 0.5], ["F", "4e", 0.1706, 0.1786, 0.4496], ["F", "4e", 0.2507, 0.7328, 0.4225], ["F", "4e", 0.3965, 0.0643, 0.2751]], "relaxed_in": "r²SCAN", "starting_structure": "a calculated one from the Materials Project"}, "ground_state": {"method": "r²SCAN", "program": "dft", "energy_above_hull_meV_per_atom": 22, "magnetic_order": "none"}, "notes_on_the_results": {"notes": ["Holes, whose edge lies at the zone-boundary point k = (0.5, 0, 0): 13.8 mₑ normal to the ab plane, 29.5 along b and 51 along a, with a harmonic mean of 23.8. Their density-of-states mass, with all bands and valleys, is 21.6 mₑ. At the edge's own wavevector, the next band lies 0.03 eV lower. Among the states within 0.1 eV of the edge, that vertical distance falls to zero."]}, "run_times": {"this_property": ["r²SCAN single point with band energies, 5 runs (20 atoms, 24 k-points): from 11 s (bands at 48 k-points) to 22 s (bands at 320 k-points) on 16 vCPUs (AMD EPYC), summing to 84 s.", "BoltzTraP2, band interpolation and Boltzmann transport (20 atoms, 19 bands, 391 irreducible k-points): 11 s on 4 vCPUs (AMD EPYC).", "Together these used 23 vCPU-minutes."]}}